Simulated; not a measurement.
{"formula": "CsTlCu2I4", "space_group": "I222", "property": "electric field gradients and quadrupole couplings", "method": {"name": "r²SCAN+rVV10", "program": "dft", "known_error": "In our tests on 74 crystals, 83 quadrupole couplings of various elements lay typically 10% from the measured ones, and within 25% four times in five, though small ones can be far off."}, "notes": ["The gradients are for atoms at rest. Vzz is the tensor's principal value of largest size. A coupling is the size of eQVzz/h, for the isotope's tabulated quadrupole moment Q (Stone, IAEA, INDC(NDS)-0833, 2021).", "Spin–orbit coupling is left out, which can move the gradients at and beside Tl and I. In our tests it moved some heavy elements' by next to nothing, and Bi's in Bi₂Se₃ by over half.", "We haven't compared a gradient at Tl with measurement, so the known error doesn't cover it.", "The remaining notes are on the crystal's structure and ground state.", "r²SCAN binds monovalent Cu in halides too weakly against divalent Cu and the metal, by 0.3 to 0.5 eV for each Cu atom in our tests against measurement. So it makes the real CuCl, CuBr and CuI unstable, and halides with less Cu too stable.", "r²SCAN+rVV10 puts Cu's and Ag's filled d levels too high, so such a compound's gap is typically 1 to 2 eV too narrow, and can close.", "With spin–orbit coupling a gap in r²SCAN+rVV10 is usually too narrow, so it needn't be nearer the real one than the gap without."], "structure": {"cell": {"a": 8.341, "b": 8.48, "c": 8.818}, "sites": [["Cs", "2a", 0, 0, 0], ["Tl", "2d", 0, 0.5, 0], ["Cu", "4h", 0.5, 0.3508, 0], ["I", "8k", 0.2044, 0.2129, 0.3135]], "relaxed_in": "r²SCAN+rVV10", "starting_structure": "a calculated one from the Alexandria database"}, "values": {"sites": {"Cs": {"Vzz_1e21_V_per_m2": 3.76, "asymmetry": 0.64, "isotope": "133Cs", "quadrupole_coupling_size_MHz": 0.312, "highest_NQR_line_MHz": 0.064}, "Tl": {"Vzz_1e21_V_per_m2": -6.94, "asymmetry": 0.16}, "Cu": {"Vzz_1e21_V_per_m2": -6.57, "asymmetry": 0.08, "Vzz_axis": "at 13° to its shortest bond (to I)", "isotope": "63Cu", "quadrupole_coupling_size_MHz": 34.9, "highest_NQR_line_MHz": 17.5}, "I": {"Vzz_1e21_V_per_m2": 27.3, "asymmetry": 0.55, "isotope": "127I", "quadrupole_coupling_size_MHz": 454, "highest_NQR_line_MHz": 129}}}, "ground_state": {"method": "r²SCAN+rVV10", "program": "dft", "energy_above_hull_meV_per_atom": 100, "magnetic_order": "none"}, "notes_on_the_results": {"notes": ["Among the atoms of Cu, Vzz lies along 2 different directions.", "By Löwdin's projections, Cu's d orbitals hold 9.86 electrons, and dxy + dx²−y² − (dxz + dyz)/2 − dz² is +0.10, with z along the axis of Vzz. These counts move charge from anions to cations, so they compare only between sites with like neighbours, and to about 0.03 electron. A positive imbalance makes Vzz more positive, but uneven p orbitals, which aren't counted, often outweigh it."]}, "run_times": {"this_property": ["r²SCAN+rVV10 single point with electric field gradients (8 atoms, 5×5×5 k-mesh): 26 s on 4 vCPUs (Intel Xeon).", "r²SCAN+rVV10 single point (8 atoms, 5×5×5 k-mesh): 69 s on 4 vCPUs (Intel Xeon).", "Together these used 6.3 vCPU-minutes."]}}